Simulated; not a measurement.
{"formula": "AgZrF5", "space_group": "Immm", "property": "quasiparticle band gap", "method": {"name": "G₀W₀ from r²SCAN with the DFT code's correction for the incomplete basis, without phonons or spin–orbit coupling, but for the values that name the coupling", "program": "The DFT code, with the basis correction from", "known_error": "In our tests on 29 compounds of Ag, G₀W₀ from r²SCAN with the basis correction and the self-energy's diagonal alone missed 16 measured band gaps by 0.2 eV on average (by 7% in the median) and by 0.4 at worst, and was too wide in 4 and too narrow in 12. It lay from 0.27 eV below to 0.70 eV above the 13 measured optical gaps, which excitons can lower, and differed from them by 9% in the median. Spin–orbit coupling was included in those tests. We have no test on halides of early transition metals."}, "notes": ["For the gap with spin–orbit coupling, each band edge is moved as the coupling moves it in r²SCAN.", "Excitons absorb light below this gap: in our calculations on halides by 0.1 eV in a network with a narrow gap, as in PbI₂, and by 0.5 to 2.3 eV where the gap is wide or the complexes are separate, as in NaCl, LiF and Cs₂TiBr₆.", "Coordinates of k are in the reciprocal axes of the conventional cell."], "values": {"band_gap_eV": 7.16, "gap_type": "indirect", "valence_top_at": "zone-boundary point k = (0.5, 0, 0.5)", "conduction_bottom_at": "Γ", "least_direct_gap_eV": 7.6, "least_direct_gap_at": "Γ", "numerical_error_eV": 0.41, "quasiparticle_weight_at_valence_top": 0.79, "quasiparticle_weight_at_conduction_bottom": 0.87, "gap_between_the_same_states_in_r²SCAN_eV": 3.44, "gap_between_the_same_states_with_bare_exchange_eV": null, "band_gap_with_spin_orbit_eV": 7.09, "least_direct_gap_with_spin_orbit_eV": 7.49}, "structure": {"cell": {"a": 4.164, "b": 6.968, "c": 8.608}, "sites": [["Ag", "2a", 0, 0, 0], ["Zr", "2c", 0.5, 0.5, 0], ["F", "2d", 0.5, 0, 0.5], ["F", "4h", 0, 0.2859, 0.5], ["F", "4i", 0, 0, 0.2701]], "relaxed_in": "r²SCAN", "starting_structure": "a calculated one from the Alexandria database"}, "ground_state": {"method": "r²SCAN", "program": "dft", "energy_above_hull_meV_per_atom": 90, "band_gap_eV": 3.44, "magnetic_order": "none"}, "notes_on_the_results": {"notes": ["On 75 k-points, with the screening and the empty bands cut off at 100 eV, G₀W₀'s gap is an unconverged 6.14 eV between the final edge states. Extrapolating the mesh, from 32 and 75 points, changes that by −0.01 eV. The DFT code's own correction for the incomplete basis, taken from two further runs on that finer mesh, one without it and one with it and with the program's own choice of bands and screening cutoff, changes it by +1.02 eV. An edge lies between the mesh's points, where the correction is interpolated. The numerical error is about ±0.41 eV, mostly from the basis. The basis's share of that error isn't measured for this crystal, but is taken as 40% of the correction, and at least 0.25 eV.", "An edge lies at a k-point that only the coarser mesh has, so the gap with bare exchange isn't given.", "G₀W₀ more than doubles r²SCAN's gap, so it depends more than usual on that start. In our tests on 14 such crystals (with an extrapolated basis), a start from HSE06 gave 0.1 to 1.3 eV more, with a median of 0.45.", "The compact d levels of Ag converge very slowly with the basis in GW, so where they form a band edge, the gap rests on the DFT code's correction for that basis, and may be off by a few tenths of an eV.", "As is usual, this G₀W₀ takes only the self-energy's diagonal, and linearises the quasiparticle equation. The weights Z are from the runs without the basis correction.", "The DFT code gives the quasiparticle levels and their correction for the basis, and our own scripts extrapolate them in k-points and interpolate them onto a denser mesh of k-points.", "The remaining notes are on the crystal's structure and ground state.", "The crystal's relaxation began in space group C2/c with 14 atoms in the primitive cell, and ended within 0.03 Å of the higher symmetry of space group Immm."]}, "run_times": {"this_property": ["G₀W₀@r²SCAN quasiparticle energies with their ground state, 2 runs (7 atoms, 317 bands, 100 eV screening cutoff): 20 s (32 k-points) and 45 s (75 k-points) on 4 vCPUs (Intel Xeon).", "r²SCAN single point with band energies (7 atoms, 80 k-points, bands at 20 k-points): 11 s on 4 vCPUs (Intel Xeon).", "G₀W₀@r²SCAN quasiparticle energies without the basis correction, with their ground state (7 atoms, 75 k-points, 317 bands, 100 eV screening cutoff): 69 s on 4 vCPUs (Intel Xeon).", "G₀W₀@r²SCAN quasiparticle energies with the basis correction, with their ground state (7 atoms, 75 k-points, 214 bands, 100 eV screening cutoff): 74 s on 4 vCPUs (Intel Xeon).", "r²SCAN+SOC single point with band energies (7 atoms, 80 k-points, with a search for the band edges over many further k-points): 9 s on 16 vCPUs (Intel Xeon).", "Together these used 17 vCPU-minutes."]}}